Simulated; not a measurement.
{"material": "amorphous As₃₈In₁₂Te₅₀", "nominal_atomic_percent": {"As": 38.0, "In": 12.0, "Te": 50.0}, "how_its_cells_were_made": "A learned potential (a NEP) cooled 6 melts of about 100 atoms (starting temperature 1200 K) at 0.7 K/ps, under 0.3 GPa, and another, PET-MAD, annealed them. VASP, in r²SCAN+rVV10 without spin, then relaxed each glass's atoms and volume at 0 K. The melts were cooled under a load, which was chosen to bring six trial glasses near their measured densities. So fast a quench leaves more disorder than a real glass has, and the composition may really crystallise or unmix.", "cell": "Number 3 of 6. One cell's values scatter about the glass's.", "atoms_in_the_cell": {"As": 38, "In": 12, "Te": 50}, "structure": {"method": "A learned potential's quench, last relaxed in r²SCAN+rVV10 by our DFT code.", "cubic_cell_side_angstrom": 14.825, "positions_angstrom": {"As": [[2.16, 11.34, 1.61], [9.04, 4.58, 4.88], [3.85, 10.33, 14.8], [0.81, 11.86, 14.4], [7.25, 2.01, 9.6], [1.44, 5.16, 14.59], [10.33, 11.96, 0.42], [2.56, 0.24, 0.93], [12.48, 10.55, 11.41], [5.62, 4.38, 5.17], [6.66, 3.06, 12.49], [8.02, 1.02, 13.16], [2.62, 13.45, 13.93], [7.12, 5.47, 3.48], [11.68, 13.3, 4.53], [8.77, 0.57, 4.81], [8.06, 2.09, 7.26], [3.38, 2.08, 14.29], [8.17, 10.99, 9.35], [10.01, 8.56, 3.87], [2.21, 3.63, 11.31], [14.07, 1.76, 6.95], [12.21, 13.57, 0.24], [3.39, 8.69, 3.22], [12.6, 12.75, 8.54], [8.77, 13.73, 1.23], [14.06, 10.79, 8.17], [1.07, 2.8, 13.64], [4.82, 6.56, 6.1], [13.1, 1.52, 10.29], [13.13, 4.17, 1.06], [0.45, 1.75, 9.13], [0.6, 4.16, 9.48], [1.09, 9.31, 2.51], [14.63, 9.86, 10.39], [8.33, 3.85, 10.82], [11.84, 1.63, 8.1], [7.52, 4.44, 6.78]], "In": [[9.92, 4.52, 14.26], [1.47, 2.91, 3.02], [1.04, 7.29, 7.72], [7.54, 7.32, 12.81], [4.92, 1.28, 3.73], [6.29, 13.35, 7.31], [12.23, 8.98, 7.59], [2.63, 11.1, 6.44], [10.83, 8.5, 0.06], [6.9, 11.57, 13.52], [8.21, 7.39, 8.17], [4.3, 0.15, 11.09]], "Te": [[2.09, 10.15, 12.83], [2.35, 1.28, 5.04], [11.24, 4.17, 7.92], [5.3, 11.67, 5.17], [9.05, 12.98, 7.75], [10.08, 6.81, 5.92], [2.78, 6.46, 4.4], [0.13, 1.31, 1.05], [0.38, 10.48, 4.78], [10.02, 9.09, 9.67], [14.65, 5.16, 3.03], [13.8, 6.09, 14.17], [12.23, 8.43, 2.53], [3.09, 9.04, 8.25], [13.98, 7.59, 5.61], [13.03, 4.81, 5.63], [14.31, 13.94, 6.81], [4.3, 2.74, 9.98], [10.8, 4.73, 2.06], [2.17, 4.73, 7.48], [8.08, 8.31, 0.81], [4.7, 12.6, 9.54], [12.93, 3.85, 11.44], [9.12, 12.85, 3.7], [13.04, 13.13, 11.12], [3.93, 3.49, 1.66], [2.74, 5.93, 12.43], [7.67, 2.04, 2.95], [11.33, 1.13, 4.62], [6.75, 5.9, 10.22], [10.46, 10.32, 5.71], [7.11, 4.78, 14.45], [6.58, 7.82, 4.56], [9.52, 12.21, 12.76], [10.64, 0.71, 1.06], [5.63, 1.17, 6.68], [12.9, 10.19, 13.96], [5.87, 9.45, 12.0], [11.44, 2.35, 13.3], [13.82, 7.42, 9.8], [7.02, 10.81, 1.46], [5.17, 13.31, 2.91], [10.4, 6.76, 12.59], [8.74, 0.16, 10.78], [1.62, 14.72, 11.89], [2.22, 13.37, 8.1], [13.34, 12.85, 2.52], [6.58, 9.64, 7.76], [3.97, 7.85, 0.81], [5.78, 14.33, 13.56]]}}, "density": {"method": "The volume that VASP's r²SCAN+rVV10 gave after the learned potential's quench.", "known_error": "It was about 4% under the measured density in 32 chalcogenide glasses and films.", "g_per_cm3": 5.4}, "thermal_conductivity": {"method": "Calculated by the harmonic theory of Allen and Feldman, in r²SCAN+rVV10 without spin, by our plane-wave PAW DFT code. That relaxed the cell's atoms again at its volume, to 0.003 eV/Å, and found its force constants by perturbation theory, at 300 eV and Γ. They were interpolated to 4×4×4 wavevectors, with the long-ranged forces of the Born charges. A mode's diffusivity sums its couplings to the others by the heat flux, and we gave that sum's delta function a Gaussian's standard deviation of 0.32 meV, which is four spacings of the lower half of the modes. The modes have Bose–Einstein statistics, and the structure is frozen at every temperature. Anharmonicity, the long free paths of sound waves, any electrons' heat and a film's interfaces are left out.", "known_error": "It usually reads low, and it failed its check on changes. For about 35 chalcogenide glasses and films at room temperature, it gave a median of about 0.75 of the measured value, and 0.6 to 1.15 for eight in ten. Most bulk selenides read about 0.7, as did Ge₂Sb₂Te₅, the best-measured film, while one laboratory's films and two Te-rich glasses mostly read high. It followed the changes among bulk Ge–Ga–Se glasses, but among like tellurides it did worse than assuming none. Other temperatures are unchecked, and many such glasses soften or crystallise below 600 K.", "at_300_k_w_per_m_k": 0.13, "along_x_y_and_z_at_300_k_w_per_m_k": [0.124, 0.142, 0.125], "by_temperature_w_per_m_k": {"100 K": 0.122, "150 K": 0.127, "200 K": 0.129, "250 K": 0.13, "300 K": 0.13, "400 K": 0.131, "500 K": 0.131, "600 K": 0.131}}, "dielectric_response": {"method": "Perturbation theory in r²SCAN+rVV10 by our DFT code, on one shifted k-point, with the ions' part from the harmonic modes at Γ. One soft mode can dominate that part in a cell.", "known_error": "These weren't checked against measurements, and defect levels in a quenched cell's gap can inflate them. In 99 chalcogenide cells the electronic constant was a median 6% above that of a method in VASP, and the static one 9%. In this cell, the program warned that the k-points may be too few for this response.", "electronic_dielectric_constant": 15.3, "static_dielectric_constant": 24.0, "mean_born_charges_e": {"As": 0.71, "In": 3.03, "Te": -1.27}}, "run_times": ["r²SCAN+rVV10 relaxation, perturbation theory with a field and Allen–Feldman sums in our DFT code (100 atoms): 2,706 s on 16 vCPUs (AMD EPYC)."]}